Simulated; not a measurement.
{"formula": "K2NaGa3F12", "space_group": "R-3m", "property": "refractive index and optical absorption", "method": {"name": "r²SCAN by independent particles, moved to HSE06's gap, without excitons, local fields, phonons or spin–orbit coupling", "program": "dft", "known_error": "In our tests on 54 crystals with direct gaps over 1.2 eV, it missed the refractive index measured below the gap by 3% on average, while Abbe numbers were about a quarter too high, and absorption near the edge was often only half the measured."}, "notes": ["The onsets rest on HSE06's gap, which is too narrow in such halides, and leave out excitons, which lower a real edge and so take back part of that error. In our tests on five, that gap lay from 1.5 eV under the measured edge of absorption to 0.3 above it.", "The remaining notes are on the crystal's structure and ground state.", "The gap of a halide in r²SCAN is typically 25 to 35% too narrow, by our tests."], "structure": {"cell": {"a": 7.311, "c": 17.073}, "sites": [["K", "6c", 0, 0, 0.3724], ["Na", "3a", 0, 0, 0], ["Ga", "9d", 0.5, 0, 0.5], ["F", "18h", 0.1284, 0.8716, 0.1636], ["F", "18h", 0.1636, 0.8364, 0.7262]], "relaxed_in": "r²SCAN", "starting_structure": "a calculated one from the Alexandria database"}, "values": {"refractive_index_at_long_wavelengths": 1.39, "electronic_permittivity": 1.92, "refractive_index_at_589_nm": 1.39, "refractive_index_at_589_nm_by_polarisation": {"across c": 1.39, "along c": 1.4}, "birefringence_at_long_wavelengths": 0.007, "birefringence_at_589_nm": 0.008, "abbe_number": 100, "onset_of_direct_absorption_at_1_per_μm_eV": 8.1, "onset_above_band_gap_eV": 0.3, "onset_of_direct_absorption_at_10_per_μm_eV": 8.92, "direct_absorption_at_589_nm_per_μm": 0, "efficiency_of_an_ideal_solar_cell_0.5_μm_thick_by_direct_absorption_percent": 0.0}, "ground_state": {"method": "r²SCAN", "program": "dft", "energy_above_hull_meV_per_atom": 28, "magnetic_order": "none"}, "notes_on_the_results": {"notes": ["Every transition is moved up by 1.41 eV, which makes the least direct gap 7.85 eV, as in HSE06. The band gap in HSE06 is 7.80 eV, and without phonons nothing is absorbed between the two.", "The transition across r²SCAN's least direct gap, at Γ, is forbidden or nearly so: its Kane energy 2|p|²/m is under 0.01 eV. The first transition at that point whose mean Kane energy is 1 eV or more lies 0.24 eV higher.", "Some polarisation reaches 1 per μm at 8.09 eV, and at 8.44 eV all of them do, a spread of 0.35 eV. By axis, it is first reached at 8.09 eV across c and 8.44 eV along c.", "Up to 15 eV, the mean ε₂, smoothed by 0.1 eV, has peaks of 0.87 at 10.5 eV and 1.4 at 14.2 eV.", "The remaining notes are on the crystal's structure and ground state.", "The crystal lies 28 meV per atom above another structure of this formula, one built by analogy with a form of K₂NaAl₃F₁₂, in space group P2_1/m."]}, "run_times": {"this_property": ["HSE06 single point with band energies (18 atoms, 3×3×3 k-mesh, bands at 3 k-points): 21 s on 16 vCPUs (Intel Xeon).", "r²SCAN single point with independent-particle optics (18 atoms, 4×4×4 k-mesh, 135 bands, k·p interpolation between the k-points): 66 s on 4 vCPUs (Intel Xeon).", "r²SCAN single point with independent-particle optics (18 atoms, 4×4×4 k-mesh, 1 k-point for the optics, 39 empty bands): 20 s on 4 vCPUs (Intel Xeon).", "Together these used 11 vCPU-minutes."]}}